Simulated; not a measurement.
{"formula": "Y4GeSe2S", "space_group": "P2/m", "property": "orbital make-up of the electronic states", "method": {"name": "r²SCAN, with Löwdin's projections of the states", "program": "our DFT code", "known_error": "In our tests on 61 crystals, our DFT code and VASP agreed within 0.05 eV on a centre and 1 point on a share nine times in ten, but another choice of orbitals often changes a share by 10 to 60% of itself, and typically moves a centre by 0.1 eV, or by 0.3 for an early metal's d and 0.7 for a metal's p."}, "notes": ["Our DFT code projects the states on free atoms' orbitals, made orthogonal by Löwdin's method, and our own script averages over energy, so counts and shares are approximate.", "A shell's centre is the mean energy of the middle 80% of its filled states, over all its element's atoms, and its marks are the means around their 10% and 90% points. Its count includes its share of the bonds, so a formally empty shell has one too.", "Energies are from the Fermi level, and states are counted down to −17 eV. A shell may have gaps between its marks, so its centre is a mean and needn't be a level. Weight in a distant band can pull a mark far out, and the centre too.", "Densities of states are of both spins, and are converged to about 5%, except beside narrow peaks and in dips. Those at the Fermi level are averaged over about 0.1 eV, so beside a steep edge they take in its tail.", "The rest of the states lies in shells that aren't named, such as most elements' outer s, or in no orbital, as between the atoms. Most metals' empty p shells aren't projected on, so their neighbours' counts and shares take in part of that weight.", "The d shell of Y is wide enough to take in part of the neighbours' states, so its weight in the filled states and at the Fermi level can be too high.", "These states are calculated without spin–orbit coupling, which would split Se 4p."], "values": {"filled_shells": {"Y 4d": {"electrons_per_atom": 2.1, "centre_eV": null, "lower_mark_eV": null, "upper_mark_eV": -0.4}, "Ge 4s": {"electrons_per_atom": 1.3, "centre_eV": -8.7, "lower_mark_eV": -9.0, "upper_mark_eV": -7.5}, "Ge 4p": {"electrons_per_atom": 3.3, "centre_eV": -2.18, "lower_mark_eV": -3.6, "upper_mark_eV": -1.5}, "Se 4p": {"electrons_per_atom": 4.7, "centre_eV": -4.83, "lower_mark_eV": -5.9, "upper_mark_eV": -3.8}, "S 3p": {"electrons_per_atom": 4.7, "centre_eV": -5.35, "lower_mark_eV": -6.1, "upper_mark_eV": -4.4}}, "states_at_the_fermi_level_per_eV_per_atom": 0.32, "mean_states_per_eV_per_atom_in_ranges_from_the_fermi_level": {"−1.5 to 0 eV": 0.2, "−0.3 to 0 eV": 0.32, "0 to 0.3 eV": 0.32, "0 to 1.5 eV": 0.5}, "shares_at_the_fermi_level_percent": {"Y 4d": 82, "Se 4p": 6, "Ge 4p": 4, "S 3p": 2, "the rest": 6}, "states_at_the_fermi_level_per_eV_per_atom_of_its_element": {"Y 4d": 0.53, "Ge 4s": 0.003, "Ge 4p": 0.11, "Se 4p": 0.072, "S 3p": 0.048}}, "structure": {"cell": {"a": 6.999, "b": 4.058, "c": 7.094, "beta": 109.32}, "sites": [["Y", "2m", 0.2545, 0, 0.7673], ["Y", "2n", 0.2435, 0.5, 0.2353], ["Ge", "1a", 0, 0, 0], ["Se", "1f", 0, 0.5, 0.5], ["Se", "1g", 0.5, 0, 0.5], ["S", "1e", 0.5, 0.5, 0]], "relaxed_in": "r²SCAN", "starting_structure": "a calculated one from the Alexandria database"}, "ground_state": {"method": "r²SCAN", "program": "our DFT code", "energy_above_hull_meV_per_atom": 8, "magnetic_order": "none"}, "notes_on_the_results": {"notes": ["Part of Y 4d lies far down, among the s bands, which pull its lower mark down to −9.9 eV, and can pull its centre too, which comes out at −3.57 eV, so neither is given as a value.", "Within 1.5 eV of the Fermi level the density of states, per eV and atom and averaged over about 0.1 eV, is highest (0.80) at the upper end of that range. Within 1.5 eV of the Fermi level it is lowest (0.082) at −1.10 eV."]}, "run_times": {"this_property": ["Our DFT code, r²SCAN single point with density of states (8 atoms, 324 k-points, 1,600-point k-mesh for the density of states): 35 s on 16 vCPUs (AMD EPYC)."]}}